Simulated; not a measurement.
{"formula": "Tm5Ir2", "space_group": "C2/c", "property": "orbital make-up of the electronic states", "method": {"name": "r²SCAN, with Löwdin's projections of the states", "program": "our DFT code", "known_error": "In our tests on 61 crystals, our DFT code and VASP agreed within 0.05 eV on a centre and 1 point on a share nine times in ten, but another choice of orbitals often changes a share by 10 to 60% of itself, and typically moves a centre by 0.1 eV, or by 0.3 for an early metal's d and 0.7 for a metal's p."}, "notes": ["Our DFT code projects the states on free atoms' orbitals, made orthogonal by Löwdin's method, and our own script averages over energy, so counts and shares are approximate.", "A shell's centre is the mean energy of the middle 80% of its filled states, over all its element's atoms, and its marks are the means around their 10% and 90% points. Its count includes its share of the bonds, so a formally empty shell has one too.", "Energies are from the Fermi level, and states are counted down to −12 eV, or −17 for Tm 5d. A shell may have gaps between its marks, so its centre is a mean and needn't be a level. Weight in a distant band can pull a mark far out, and the centre too.", "Densities of states are of both spins, and are converged to about 5%, except beside narrow peaks and in dips. Those at the Fermi level are averaged over about 0.1 eV, so beside a steep edge they take in its tail.", "The rest of the states lies in shells that aren't named, such as most elements' outer s, or in no orbital, as between the atoms. Most metals' empty p shells aren't projected on, so their neighbours' counts and shares take in part of that weight.", "The d shell of Tm is wide enough to take in part of the neighbours' states, so its weight in the filled states and at the Fermi level can be too high.", "These states are calculated without spin–orbit coupling, which would split Ir 5d.", "The remaining notes are on the crystal's structure and ground state.", "Tm is calculated as trivalent, with its 4f electrons held in the core, so their moment and levels are left out. Its PAW file is pslibrary's, regenerated with an added f projector that was set by agreement with VASP.", "The ground state's values with spin–orbit coupling are our DFT code's without it, plus the changes that VASP finds in r²SCAN, since our DFT code can't add it with our PAW files that hold 4f electrons in the core."], "values": {"filled_shells": {"Tm 5d": {"electrons_per_atom": 2.0, "centre_eV": -2.19, "lower_mark_eV": -4.0, "upper_mark_eV": -0.3}, "Ir 5d": {"electrons_per_atom": 8.1, "centre_eV": -3.02, "lower_mark_eV": -3.7, "upper_mark_eV": -2.2}}, "states_at_the_fermi_level_per_eV_per_atom": 0.79, "mean_states_per_eV_per_atom_in_ranges_from_the_fermi_level": {"−1.5 to 0 eV": 0.52, "−0.3 to 0 eV": 0.71, "0 to 0.3 eV": 0.93, "0 to 1.5 eV": 0.87}, "shares_at_the_fermi_level_percent": {"Tm 5d": 76, "Ir 5d": 6, "the rest": 17}, "states_at_the_fermi_level_per_eV_per_atom_of_its_element": {"Tm 5d": 0.85, "Ir 5d": 0.17}}, "structure": {"cell": {"a": 15.308, "b": 6.412, "c": 7.083, "beta": 96.87}, "sites": [["Tm", "4e", 0, 0.0698, 0.25], ["Tm", "8f", 0.0913, 0.3793, 0.918], ["Tm", "8f", 0.2205, 0.0648, 0.3191], ["Ir", "8f", 0.109, 0.2191, 0.572]], "relaxed_in": "r²SCAN", "starting_structure": "a calculated one from the Materials Project"}, "ground_state": {"method": "r²SCAN", "program": "our DFT code", "energy_above_hull_meV_per_atom": 0, "magnetic_order_without_4f_moments": "none"}, "notes_on_the_results": {"notes": ["Within 1.5 eV of the Fermi level the density of states, per eV and atom and averaged over about 0.1 eV, is highest (1.24) at the upper end of that range. Within 1.5 eV of the Fermi level it is lowest (0.30) at −1.00 eV."]}, "run_times": {"this_property": ["Our DFT code, r²SCAN single point with density of states (14 atoms, 180 k-points, 1,210-point k-mesh for the density of states): 96 s on 16 vCPUs (AMD EPYC)."]}}